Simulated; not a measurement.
{"formula": "LaTeCl", "space_group": "P4/nmm", "property": "lattice thermal conductivity", "of": {"temperature_K": 600}, "method": {"name": "the phonons' Boltzmann equation with three-phonon, four-phonon and isotope scattering, and wave-like tunnelling between branches, on forces from r²SCAN+rVV10", "program": "The DFT code, phono3py 4.13 and FourPhonon 1.3, with our own scripts for the force constants", "known_error": "In our test of r²SCAN near 300 K on 44 crystals that are bonded in three dimensions, it lay typically 13% above single crystals' measured values and 50% above polycrystals', and one in ten was off by a factor of 2."}, "notes": ["The crystal is taken as perfectly ordered, and any mixing of its elements on one kind of site, as in a solid solution, would usually lower the conductivity, and greatly if their masses differ widely.", "The conductivity is a mean over directions, for the perfect lattice as it is at 0 K, whether or not that survives to this temperature.", "The force constants were fitted to the forces in 108 randomly displaced supercells, with Born charges found by perturbation theory with r²SCAN.", "The strongest bonds set the cubic forces' share, which says little of a loosely held atom.", "The carriers' medians are weighted by the heat that each mode carries, and that of the free path needn't be the product of the other two. These medians follow whichever modes still carry the heat, so more scattering can raise them.", "Branches are counted from the lowest at each wavevector.", "The phonons' mesh has 2,025 wavevectors, and a listed mode's share of the heat is that of all its equivalent wavevectors together. The modes nearest Γ also stand for the longer waves that the mesh misses, so their shares, and those of the lowest frequencies, depend on the mesh.", "Tunnelling between branches is in the conductivity, and is left out of the shares of the heat and of the medians.", "Wavevectors q are in the reciprocal axes of the conventional cell.", "The values leave out spin–orbit coupling.", "The remaining notes are on the crystal's structure and ground state.", "With spin–orbit coupling a gap in r²SCAN+rVV10 is usually too narrow, so it needn't be nearer the real one than the gap without."], "caution": "The crystal's structure or ground state is in some doubt; see the notes after the results.", "values": {"conductivity_W_per_m_K": 2.1, "conductivity_by_axis_W_per_m_K": {"a": 2.2, "b": 2.2, "c": 1.7}, "isotopically_pure_conductivity_W_per_m_K": 2.1, "conductivity_in_100_nm_grains_W_per_m_K": 1.8, "conductivity_by_axis_within_one_100_nm_grain_W_per_m_K": {"a": 2.0, "b": 2.0, "c": 1.4}, "frequency_below_which_heat_is_carried_in_100_nm_grains_cm-1": {"50%": 71, "90%": 183}, "percent_of_heat_by_the_lowest_three_branches_in_100_nm_grains": 49, "lattice_thermal_diffusivity_mm2_per_s": 1.4, "isochoric_heat_capacity_MJ_per_m3_K": 1.45, "heat_carriers": {"median_free_path_nm": 6.3, "median_speed_km_per_s": 2.2, "median_lifetime_ps": 3.3, "percent_of_heat_capacity_that_carries_half_the_heat": 4.8}, "frequency_below_which_heat_is_carried_cm-1": {"50%": 64, "90%": 175}, "percent_of_heat_by_frequency_cm-1": {"0 to 25": 16, "25 to 50": 22, "50 to 75": 21, "75 to 100": 14, "100 to 125": 7, "125 to 150": 5, "150 to 175": 6, "175 to 200": 4, "200 to 225": 4, "over 225": 2}, "percent_of_heat_by_branch": {"1": 20, "2": 16, "3": 19, "4": 7, "5": 8, "6": 2, "7 to 18": 29}, "modes_that_carry_the_most_heat": [{"branch": 3, "at": "q = (1/15, 0, 0)", "equivalent_wavevectors": 4, "frequency_cm-1": 20, "speed_km_per_s": 4.0, "lifetime_ps": 33, "percent_of_heat": 2.5}, {"branch": 3, "at": "q = (1/15, 0, 1/9)", "equivalent_wavevectors": 8, "frequency_cm-1": 27, "speed_km_per_s": 4.0, "lifetime_ps": 18, "percent_of_heat": 2.3}, {"branch": 3, "at": "q = (0, 0, 1/9)", "equivalent_wavevectors": 2, "frequency_cm-1": 19, "speed_km_per_s": 4.3, "lifetime_ps": 45, "percent_of_heat": 1.8}, {"branch": 1, "at": "q = (1/15, 0, 1/9)", "equivalent_wavevectors": 8, "frequency_cm-1": 15, "speed_km_per_s": 2.3, "lifetime_ps": 38, "percent_of_heat": 1.5}, {"branch": 1, "at": "q = (1/15, 0, 0)", "equivalent_wavevectors": 4, "frequency_cm-1": 11, "speed_km_per_s": 2.2, "lifetime_ps": 52, "percent_of_heat": 1.2}, {"branch": 1, "at": "q = (1/15, 1/15, 0)", "equivalent_wavevectors": 4, "frequency_cm-1": 14, "speed_km_per_s": 1.9, "lifetime_ps": 66, "percent_of_heat": 1.0}, {"branch": 3, "at": "q = (1/15, 1/15, 1/9)", "equivalent_wavevectors": 8, "frequency_cm-1": 35, "speed_km_per_s": 4.0, "lifetime_ps": 7.6, "percent_of_heat": 0.9}, {"branch": 1, "at": "q = (1/15, 1/15, 1/9)", "equivalent_wavevectors": 8, "frequency_cm-1": 17, "speed_km_per_s": 2.0, "lifetime_ps": 30, "percent_of_heat": 0.9}], "heat_capacity_weighted_anharmonic_linewidth_percent_of_frequency": 3.7, "cubic_forces_at_classical_thermal_displacements_percent_of_harmonic": 23, "four_phonon_percent_of_heat_carrying_phonons_scattering": 14, "tunnelling_percent_of_conductivity": 7}, "structure": {"origin_choice": 2, "cell": {"a": 4.535, "c": 8.274}, "sites": [["La", "2c", 0.25, 0.25, 0.241], ["Te", "2c", 0.25, 0.25, 0.6389], ["Cl", "2a", 0.75, 0.25, 0]], "relaxed_in": "r²SCAN+rVV10", "starting_structure": "a calculated one from the Materials Project"}, "ground_state": {"method": "r²SCAN+rVV10", "program": "dft", "energy_above_hull_meV_per_atom": 0, "magnetic_order": "none"}, "notes_on_the_results": {"notes": ["The conductivity would be 18% higher without four-phonon scattering, and 1% lower in the relaxation-time approximation.", "Our own correction for the longest sound waves, which phono3py's mesh samples poorly, gives 6% of the conductivity.", "The grains' walls are taken to scatter every phonon. The conductivity in grains includes 0.14 W/(m K) of tunnelling, which was calculated again with the walls' scattering added to the modes' widths. The values by axis within one grain include tunnelling.", "Tunnelling isn't calculated again for the mean values without four-phonon scattering and with one isotope of each element, but is held at 0.13 W/(m K).", "By the fitted force constants, the lowest optical mode at Γ is 63 cm⁻¹, moving the atoms mostly perpendicular to c, with 65% of its kinetic energy on La and 34% on Te; and the lowest mode of the waves that double the cell, at Z, is 42 cm⁻¹, moving the atoms mostly perpendicular to c, with 59% of its kinetic energy on Te and 41% on La. A mode can be low because its atoms are heavy, so these shares needn't show which atom is held most loosely.", "A separate calculation of its harmonic spectrum, by frozen waves, found no imaginary mode at its own wavevectors.", "The remaining notes are on the crystal's structure and ground state.", "At its size, the gap in r²SCAN+rVV10 is typically 20 to 40% too narrow, by our tests, and can be under half the real one."]}, "run_times": {"this_property": ["Drawing of randomly displaced supercells: 1 s on 4 vCPUs (Intel Xeon).", "r²SCAN+rVV10 single point, 66 runs: from 7 s (24 atoms, 12 k-points) to 21 s (30 atoms, 3×3×3 k-mesh) on 16 vCPUs (AMD EPYC), summing to 11 min.", "r²SCAN+rVV10 single point, 46 runs: from 13 s (18 atoms, 12 k-points) to 23 s (24 atoms, 2×2×2 k-mesh) on 4 vCPUs (AMD EPYC), summing to 14 min.", "r²SCAN DFPT permittivity and Born charges with their ground state (6 atoms, 128 k-points, further k-points of its own for the field's response): 50 s on 4 vCPUs (AMD EPYC).", "phono3py and FourPhonon, phonon Boltzmann transport with three-phonon scattering and randomly sampled four-phonon processes, after a fit of force constants to given forces (6 atoms, 2,025 three-phonon q-points): 3.7 min on 16 vCPUs (AMD EPYC).", "Together these used 4.8 vCPU-hours."]}}